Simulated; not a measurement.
{"formula": "Ni2NbGa", "space_group": "Fm-3m", "property": "relaxed structure and ground state", "method": {"name": "HSEsol", "program": "dft", "in_general": "The crystal is relaxed with density functional theory in a plane-wave PAW code, using HSEsol, a hybrid of PBEsol with a quarter of exact exchange at short range, with spin. DFT starts from a learned potential's guess (PET-MAD or PET-OMat) where that lies near the starting structure, and from the starting structure too where the guess goes far. A few collinear magnetic orders are tried wherever a moment survives, and the relaxation keeps the starting symmetry unless such an order lowers it. All this is at 0 K, for perfectly ordered crystals, without zero-point energy, spin–orbit coupling, a Hubbard U or long-range dispersion forces. Here r²SCAN relaxes each crystal first and searches its magnetic orders. HSEsol then relaxes it again on a coarser k-mesh, and its energy is corrected to the usual mesh by the change that r²SCAN shows between the two. In HSE06, where we tested it, that leaves an error of about 2 meV per atom in an insulator, and up to 20 in a metal. Where both functionals give a crystal no moments and a gap of over 0.15 eV, and r²SCAN shows that the coarser mesh displaces its structure, that is corrected in the same way.", "caveats": ["Elemental Ni's magnetic order and energy are in doubt, since its d orbitals have several states. In our tests in HSE06, a ferromagnet of lower symmetry lay 0.05 eV per atom below the cubic one that was compared.", "HSEsol keeps HSE06's screening length, which HSE06's authors chose partly by its agreement with 13 solids' measured band gaps."]}, "notes": ["HSEsol began from r²SCAN's result, and ran on a coarser k-mesh. Its energy is corrected to the usual mesh by the change that r²SCAN shows between the two, which in a metal leaves it uncertain by 5 to 20 meV per atom.", "Elemental Ni's magnetic order and energy are in doubt, since its d orbitals have several states. In our tests in HSE06, a ferromagnet of lower symmetry lay 0.05 eV per atom below the cubic one that was compared."], "structure": {"cell": {"a": 5.877}, "sites": [["Ni", "8c", 0.25, 0.25, 0.25], ["Nb", "4a", 0, 0, 0], ["Ga", "4b", 0.5, 0.5, 0.5]], "relaxed_in": "HSEsol", "starting_structure": "a calculated one from the Materials Project", "before_relaxation": {"space_group": "Fm-3m", "cell": {"a": 5.947}, "sites": [["Ni", "8c", 0.25, 0.25, 0.25], ["Nb", "4a", 0, 0, 0], ["Ga", "4b", 0.5, 0.5, 0.5]]}}, "values": {"volume_Å3_per_atom": 12.69, "density_g_per_cm3": 9.16, "formation_energy_eV_per_atom": -0.431, "band_gap_eV": 0.0, "magnetic_order": "none"}, "notes_on_the_results": {"notes": ["Relaxed Ni₂NbGa: space group Fm-3m, 4 atoms in the primitive cell, 12.69 Å³ per atom, 9.16 g/cm³", "Neighbours: Ni has 4 Nb at 2.54 Å, 4 Ga at 2.54 Å and 6 Ni at 2.94 Å. Nb has 8 Ni at 2.54 Å and 6 Ga at 2.94 Å. Ga has 8 Ni at 2.54 Å and 6 Nb at 2.94 Å.", "Formation energy: −0.431 eV per atom, from ferromagnetic fcc Ni (space group Fm-3m), bcc Nb (space group Im-3m) and α-Ga (space group Cmce).", "Magnetism: no moments. No lower state with moments came from a search in r²SCAN, or from a start with high spins in HSEsol.", "r²SCAN had relaxed the crystal to 13.06 Å³ per atom.", "Band gap (HSEsol): none, so it is a metal."]}, "run_times": {"this_calculation": ["r²SCAN single point, 13 runs: from 2 s (4 atoms, 864 k-points, light settings) to 15 s (8 atoms, 432 k-points, spin-polarised, light settings) on 4 vCPUs, summing to 1.8 min.", "r²SCAN relaxation, 2 runs (4 atoms): 9 s (9×9×9 k-mesh, 5 steps) and 27 s (16×16×16 k-mesh, 4 steps) on 4 vCPUs.", "HSEsol single point, 3 runs (4 atoms, 432 k-points): from 33 s to 44 s (spin-polarised) on 16 vCPUs, summing to 1.9 min.", "HSEsol relaxation (4 atoms, 432 k-points, 4 steps): 58 s on 16 vCPUs (Intel Xeon).", "Together these used 55 vCPU-minutes."]}}